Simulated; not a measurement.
{"formula": "Hg3O2(SO4)", "space_group": "P3_1", "property": "Bader charges", "method": {"name": "r²SCAN, with Bader's analysis of the density", "program": "our DFT code", "known_error": "In our tests on over 100 crystals, our DFT code's and VASP's mean charges of an element differed by 0.01 e in the median, and by about 0.3 e at most, in perchlorates, where our DFT code's match a calculation with all the electrons."}, "notes": ["Sites are numbered by element in the order of the structure's list, and are given only where an element's atoms differ by 0.05 e or more.", "A Bader charge is not an oxidation state: in a salt it's usually smaller, and in an alloy it also counts how the atoms share the space.", "Our own script averages the atoms' charges, and gives any maximum of the density on a bond between two like atoms of a non-metal or metalloid to those atoms.", "The values leave out spin–orbit coupling."], "values": {"mean_charges_e": {"Hg": 1.13, "S": 4.04, "O": -1.24}, "charges_of_unlike_sites_e": {"O1": -1.39, "O2": -1.4, "O3": -1.39, "O4": -0.94, "O5": -1.39, "O6": -0.93}, "mean_basin_volumes_Å3": {"Hg": 20.2, "S": 3.6, "O": 13.9}}, "structure": {"cell": {"a": 7.066, "c": 10.226}, "sites": [["Hg", "3a", 0, 0.2967, 0], ["Hg", "3a", 0.1908, 0.689, 0.3455], ["Hg", "3a", 0.5007, 0.3099, 0.9873], ["S", "3a", 0.0088, 0.7789, -0.0038], ["O", "3a", 0.0604, 0.266, 0.2558], ["O", "3a", 0.0762, 0.6746, 0.0982], ["O", "3a", 0.1149, 0.0124, 0.3921], ["O", "3a", 0.1509, 0.6703, 0.6203], ["O", "3a", 0.392, 0.2515, 0.2355], ["O", "3a", 0.4761, 0.3289, 0.7131]], "relaxed_in": "r²SCAN", "starting_structure": "a measured one from the Crystallography Open Database"}, "ground_state": {"method": "r²SCAN", "program": "our DFT code", "energy_above_hull_meV_per_atom": 0, "magnetic_order": "none"}, "notes_on_the_results": {"notes": ["The remaining notes are on the crystal's structure and ground state.", "At its size, the gap in r²SCAN is typically 20 to 40% too narrow, by our tests, and can be under half the real one."]}, "run_times": {"this_property": ["Our DFT code, r²SCAN single point with Bader charges (30 atoms, 81 k-points): 22 s on 16 vCPUs (AMD EPYC)."]}}